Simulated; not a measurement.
{"formula": "Rb2Hg2IrO6", "space_group": "P-1", "property": "Mössbauer parameters", "of": {"nucleus": "193Ir"}, "method": {"name": "r²SCAN", "program": "dft", "known_error": "These runs use the DFT code's usual PAW data, as the ground state did."}, "notes": ["The hyperfine field rests on the calculated magnetic order, leaves out its orbital and dipolar parts, which can be as large, and isn't given as a value. It has hardly been tested at this nucleus, and may be several times off.", "Spin–orbit coupling is left out, which can move the gradients at and beside Hg and Ir. In our tests it moved some heavy elements' by next to nothing, and Bi's in Bi₂Se₃ by over half.", "The gradients are those of the magnetic state, whose order, uneven filling of the orbitals or slight distortion can give a site a gradient or an asymmetry that the structure's symmetry forbids.", "The gradient at Ir depends on how its open d shell is filled, which spin–orbit coupling, left out here, can change. In our tests on four salts of Fe with nearly degenerate d orbitals, the splittings were mostly 1.6 to 3 times too large.", "The remaining notes are on the crystal's structure and ground state.", "The magnetic orders were compared without spin–orbit coupling, which is strong on Ir, and can change which is lowest.", "r²SCAN can choose the wrong magnetic order, or give one to a crystal that really has none."], "caution": "The crystal's structure or ground state is in some doubt; see the notes after the results.", "structure": {"cell": {"a": 5.746, "b": 6.12, "c": 6.736, "alpha": 103.02, "beta": 101.38, "gamma": 114.97}, "sites": [["Rb", "2i", 0.1546, 0.7962, 0.4842], ["Hg", "2i", 0.3667, 0.7033, 0.0013], ["Ir", "1a", 0, 0, 0], ["O", "2i", 0.0069, 0.6839, 0.853], ["O", "2i", 0.2357, 0.1978, 0.8531], ["O", "2i", 0.3068, 0.0962, 0.2304]], "relaxed_in": "r²SCAN", "starting_structure": "a calculated one from the Alexandria database"}, "values": {"sites": {"Ir": {"isomer_shift_mm_per_s": 0.58, "quadrupole_splitting_mm_per_s": -6.57, "Vzz_1e21_V_per_m2": -42.5, "asymmetry": 0.1, "Vzz_axis": "towards a neighbouring O", "contact_hyperfine_field_T": null}}}, "ground_state": {"method": "r²SCAN", "program": "dft", "energy_above_hull_meV_per_atom": 37, "magnetic_order": "antiferromagnetic"}, "notes_on_the_results": {"notes": ["The parameters are for atoms at rest. Velocities are for the γ ray of 73 keV. The splitting has the sign of eQVzz, for the ground level's tabulated quadrupole moment Q of +751 mb (Stone, IAEA, INDC(NDS)-0833, 2021).", "At Ir the calculation gives a contact hyperfine field of size 76.5 T.", "By Löwdin's projections in the DFT code, Ir's d orbitals hold 6.59 electrons, and dxy + dx²−y² − (dxz + dyz)/2 − dz² is −0.04, with z along the axis of Vzz. These counts move charge from anions to cations, so they compare only between sites with like neighbours, and to about 0.03 electron. A positive imbalance makes Vzz more positive, but uneven p orbitals, which aren't counted, often outweigh it.", "The isomer shift is against Ir metal, from the density at the nucleus by a straight line that is fitted to the measured shifts of 7 sites. So few sites make the known error itself unsure, and five of them are complex ions, which we calculated in salts of our own choice.", "The remaining notes are on the crystal's structure and ground state.", "The crystal's relaxation began in space group C2/m with 11 atoms in the primitive cell, and didn't keep that symmetry.", "Against the structure on which the magnetic orders were first compared, the lowest one's relaxation strains the crystal by up to 6.5% and shifts atoms by up to 0.47 Å.", "Without a U, the gap in r²SCAN of a compound with moments on an open d shell can be several times too narrow."]}, "run_times": {"this_property": ["r²SCAN single point with electric field gradients (22 atoms, 108 k-points, spin-polarised): 50 s on 16 vCPUs (Intel Xeon).", "r²SCAN single point (22 atoms, 108 k-points, spin-polarised): 45 s on 16 vCPUs (AMD EPYC).", "Together these used 25 vCPU-minutes."]}}